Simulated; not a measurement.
{"subject": "A step of wet etching: the Ge–H bond of GeH₂(GeH₃)–H, attacked in water by H₂O₂ with F⁻, as an oxidant, with 3 further water molecules", "context": "The cluster is a free molecule that stands for one site of germanium, with no lattice to hold it. The etchant is met in buffered HF with H₂O₂. Clusters and etchants are crossed systematically, so this needn't be a workable etch, and one step's rate isn't a film's etch rate.", "cluster_smiles": "[GeH3][GeH2:1][H:2]", "etchant_smiles": "[OH:3][OH:4].[F-]", "numbered_atoms": "1 is the centre, 2 leaves it, and 3 or an atom like it attacks, and parts from 4. Protons on N, O, S and halogens are free to move, so the names are of the starting forms.", "total_charge": -1, "method": {"search": "A learned potential (OrbMol-v2), with a correction for the solvent that we fitted to DFT, searched at random for the complexes, intermediates and saddles, with protons passing directly or by way of the other molecules. It kept only paths on which the named etchant breaks the named bond, though a water may bind the centre too, and which leave the cluster's other bonds whole. So an attack by another of the molecules, on another bond or on a capping group may be faster. Most of that search ran on a quicker network that we taught to copy the potential, which then refined the lowest. A further search sought only a 1,2-shift, in which the oxidant's O binds one end of the bond, and the other end moves on to it as the oxidant splits. All structures are closed shells, so no path by way of radicals, or of the solid's own electrons and holes, was searched.", "structures_and_vibrations": "B3LYP-D4 in PySCF, in a C-PCM continuum of water with SMD's radii (but at least 2 Å for metals), then converged the lowest candidates, followed each saddle downhill to both its ends by relaxations in short steps, and gave the vibrations, by differences of its forces. Its basis is def2-SVP on H to F, and def2-TZVP on heavier atoms without the main groups' f functions, with diffuse functions on N, chalcogens and halogens. Every structure, vibration and energy here is from DFT or beyond. ", "energies": "Final energies are single points by PySCF, in the def2-TZVPD basis with density fitting, in SMD's continuum of water at 25 °C, with SMD18's radii for Br and I and at least 2 Å for each metal. Elements past Kr have def2's scalar-relativistic core potentials, and there is no other relativity, no spin–orbit coupling and no counterpoise correction. The second continuum is C-PCM, with 1.2 times the van der Waals radii (1.32 Å for H, and at least 2.4 Å for metals) and no surface tensions. The values in a vacuum are on the same structures. There most ions with two or more negative charges don't bind their last electrons, which only the basis holds in. CCSD(T) is a composite estimate of its basis limit in a vacuum, with ωB97M-V's solvation energy added: Hartree–Fock in quadruple zeta, MP2's correlation extrapolated from triple and quadruple zeta (both by PySCF), and Psi4's DLPNO-CCSD(T) less its local MP2 in triple zeta, with its normal cut-offs, but for a tight one on pairs and looser ones on triples. The bases are jun-cc-pV(n+d)Z for H, B to F and Al to Cl, cc-pwCVnZ for the d block, and aug-cc-pwCVnZ less its highest diffuse shell for the heavier p block, with core potentials from Cu on. The d block's outer cores and the heavier p block's d shells are correlated, and other cores are frozen. On 14 small reactions of ours, the local approximation was 0.014 eV (0.6% of their mean size) from canonical CCSD(T) on average, and at most 0.04 eV (3%), and bound every complex a little too weakly.", "charges_and_bond_orders": "Charges, Wiberg's bond orders (both in intrinsic atomic orbitals) and frontier levels are ωB97M-V's in SMD. Atoms are numbered by their lines in that point's own structure, and angles are in degrees.", "free_energies": "A free energy adds to each method's energy the zero-point and thermal terms of a rigid rotor and harmonic oscillator, with Grimme's free-rotor entropy for soft modes, at 1 mol/L. Each state is the lowest arrangement that was found for it, with no symmetry number or entropy of conformers, so values are for one bond. Changes of conformer and of hydrogen bonds, the moves of protons away from an intermediate's centre or within the reactants' and products' complexes, and a metal's uptake of water are all taken to be fast.", "barriers_and_rates": "The barrier is the largest rise in free energy along the path, from the separate reactants, their complex, or any intermediate that is reached before that rise's top. B3LYP-D4, with estimated thermal terms, judges which minima off the path are so reached. But where such a minimum seemed deep enough to raise the barrier, and its way in lay within about 30 kJ/mol of that top, ωB97M-V at 25 °C settles it for all methods. Every method's barrier is along the path that is lowest by ωB97M-V, which needn't be its own lowest. Rates are Eyring's, with no tunnelling or recrossing. The continuum is that of pure water at 25 °C at every temperature, which is a rough stand-in for a hot or concentrated bath, and its own entropy is counted in the energy. Bringing molecules together costs a gas's entropy here, so a barrier from the separate reactants probably grows too fast with temperature, by roughly 15 kJ/mol in 100 K, and these rates give no reliable activation energy."}, "known_errors": "These calculations missed their check against measurements, in every method. On 31 measured rates of molecules in water, ωB97M-V's barriers are 13 kJ/mol (17%) off on average, which is over a hundredfold in rate. It orders 49 of 53 clearly different pairs of molecules' rates rightly, but its differences are about as far off as the measured ones are large. Against 19 etch rates of Si, Ge and their compounds, each taken as one site's barrier, it's 27 kJ/mol (30%) off, and orders only 16 of 21 clear pairs rightly, so it doesn't predict selectivities. Its 22 activation energies are 30 kJ/mol (51%) too low on average. No molecule tested an oxidation, fluoride's attack on Si, or any bond of Si or Ge but Si–O, and nothing tested HfO₂, ZrO₂, a low-k film or any III–V compound but AlN. For bonds of Ge, ωB97M-V rightly makes SiGe slower than Si in TMAH, but with a barrier 40 kJ/mol (46%) too high. That of Ge in H₂O₂ is 57 (83%) too high, which wrongly makes it slower than Si there, though it really etches far faster. In our oxidations by peroxides, ωB97M-V is on average 14 kJ/mol (about 12% of the barrier) above CCSD(T) at 100 highest saddles whose O–O is over 1.7 Å, by up to 49, but on average level with it at 292 shorter ones. So a barrier with a long O–O is probably too high, and its choice between two mechanisms with unlike O–O lengths is unreliable. The products' complex is the lowest oxidised form that was found, which may lie further steps beyond the last saddle. In our own tests, three new searches in place of the one, with an earlier and less thorough way of following them up, moved 102 barriers by 4 kJ/mol (6%) on average, 13 of them by over 10, and by at most 26. Converging and vibrating the structures again in a triple-zeta basis on every atom moved 21 smaller cases' barriers by 1.2 kJ/mol (1.4%) on average, and by at most 4. The forces leave out the grid's response. Adding it, on a finer grid, moved 34 structures' free energies by 0.3 kJ/mol on average (0.4% of a typical barrier), and by at most 3.", "separate_reactants": {"about": "The zero of every level is the cluster alone at 1 mol/L, and the etchant together with its waters at 1 mol/L, each in the continuum. That leaves out the coming together of F⁻ and H₂O₂ from a dilute bath, whose free energy is −6 kJ/mol by ωB97M-V at 1 mol/L, from three waters round each. The etchant's waters are arranged as in a further search, for forms with fewer hydrogen bonds, whose softer vibrations lower the free energy. ", "cluster": {"centre": "Ge2", "centre's_charge": 0.27, "centre's_neighbours": [{"atoms": "Ge2–H6", "group": "H, which leaves", "length_ang": 1.543, "bond_order": 0.97, "charge": -0.09}, {"atoms": "Ge2–Ge1", "group": "GeH₃", "length_ang": 2.433, "bond_order": 1.0, "charge": 0.27, "angle_from_the_leaving_atom": 111}, {"atoms": "Ge2–H7", "group": "H", "length_ang": 1.543, "bond_order": 0.97, "charge": -0.09, "angle_from_the_leaving_atom": 108}, {"atoms": "Ge2–H8", "group": "H", "length_ang": 1.543, "bond_order": 0.97, "charge": -0.09, "angle_from_the_leaving_atom": 108}], "highest_filled_eV": -9.832, "lowest_empty_eV": 1.434}, "etchant_with_its_waters": {"molecules": "H₂O₂ + F⁻ + 3 H₂O", "highest_filled_eV": -10.671, "imaginary_modes_counted_as_real_per_cm": ["10i"]}}, "mechanism": "oxidation in one step", "lowest_path_found": [{"point": "the reactants' complex", "molecules": "Ge₂H₆ + H₂O₂ + F⁻ + 3 H₂O", "free_energy_at_25_C_kJ_per_mol": {"ωB97M-V": 40.4, "PBE0-D3(BJ)": 36.0, "r²SCAN-D4": 36.5, "LC-ωPBE-D3(BJ)": 40.9, "ωB97M-V in C-PCM": 48.4}, "energy_without_thermal_terms_by_ωB97M-V_kJ_per_mol": -29.0, "centre": "Ge2", "centre's_charge": 0.26, "centre's_neighbours": [{"atoms": "Ge2–H3", "group": "H, which leaves", "length_ang": 1.543, "bond_order": 0.97, "charge": -0.08}, {"atoms": "Ge2–Ge1", "group": "GeH₃", "length_ang": 2.433, "bond_order": 1.0, "charge": 0.27, "angle_from_the_leaving_atom": 110}, {"atoms": "Ge2–H13", "group": "H", "length_ang": 1.543, "bond_order": 0.97, "charge": -0.09, "angle_from_the_leaving_atom": 108}, {"atoms": "Ge2–H14", "group": "H", "length_ang": 1.541, "bond_order": 0.97, "charge": -0.09, "angle_from_the_leaving_atom": 108}]}, {"point": "saddle 1", "what": "Between the two ends of its descents, Ge2–O5 forms, H3–O8 forms, Ge2–H3 breaks, O4–O5 breaks and H20 moves from O8 to O4.", "unstable_mode_per_cm": "850i", "that_mode_mostly_changes": ["Ge2–H3", "O4–O5"], "free_energy_at_25_C_kJ_per_mol": {"ωB97M-V": 184.5, "PBE0-D3(BJ)": 149.5, "r²SCAN-D4": 108.9, "LC-ωPBE-D3(BJ)": 211.7, "ωB97M-V in C-PCM": 187.7}, "energy_without_thermal_terms_by_ωB97M-V_kJ_per_mol": 123.0, "centre": "Ge2", "centre's_charge": 0.34, "centre's_neighbours": [{"atoms": "Ge2–H3", "group": "H, which leaves", "length_ang": 1.67, "bond_order": 0.59, "charge": 0.05}, {"atoms": "Ge2–Ge1", "group": "GeH₃", "length_ang": 2.434, "bond_order": 0.98, "charge": 0.29, "angle_from_the_leaving_atom": 106}, {"atoms": "Ge2–O5", "group": "OH(O)", "length_ang": 2.935, "bond_order": 0.14, "charge": -0.48, "hydrogen_bonds_accepted": 0, "angle_from_the_leaving_atom": 8}, {"atoms": "Ge2–H13", "group": "H", "length_ang": 1.543, "bond_order": 0.96, "charge": -0.07, "angle_from_the_leaving_atom": 103}, {"atoms": "Ge2–H14", "group": "H", "length_ang": 1.54, "bond_order": 0.96, "charge": -0.07, "angle_from_the_leaving_atom": 106}], "other_changing_bonds": [{"atoms": "O4–O5", "length_ang": 1.799, "bond_order": 0.61}], "other_imaginary_modes_counted_as_real_per_cm": ["37i"]}, {"point": "the products' complex", "molecules": "Ge₂H₆O + F⁻ + 4 H₂O", "free_energy_at_25_C_kJ_per_mol": {"ωB97M-V": -322.6, "PBE0-D3(BJ)": -319.7, "r²SCAN-D4": -324.3, "LC-ωPBE-D3(BJ)": -319.5, "ωB97M-V in C-PCM": -311.4}, "energy_without_thermal_terms_by_ωB97M-V_kJ_per_mol": -405.7, "centre": "Ge2", "centre's_charge": 0.69, "centre's_neighbours": [{"atoms": "Ge2–H3", "group": "H(O), which leaves", "length_ang": 2.385, "bond_order": 0, "charge": 0.37}, {"atoms": "Ge2–Ge1", "group": "GeH₃", "length_ang": 2.438, "bond_order": 0.96, "charge": 0.24}, {"atoms": "Ge2–O4", "group": "OH", "length_ang": 1.826, "bond_order": 0.74, "charge": -0.88, "hydrogen_bonds_accepted": 1}, {"atoms": "Ge2–H13", "group": "H", "length_ang": 1.541, "bond_order": 0.95, "charge": -0.1}, {"atoms": "Ge2–H14", "group": "H", "length_ang": 1.544, "bond_order": 0.93, "charge": -0.11}]}], "barrier": {"at_25_C_kJ_per_mol": {"ωB97M-V": 184.5, "PBE0-D3(BJ)": 149.5, "r²SCAN-D4": 108.9, "LC-ωPBE-D3(BJ)": 211.7, "ωB97M-V in C-PCM": 187.7}, "range_over_the_methods_kJ_per_mol": 102.8, "that_range_as_percent_of_ωB97M-V's_barrier": 56, "by_ωB97M-V_it_runs": "from the separate reactants to saddle 1", "its_parts_by_ωB97M-V_kJ_per_mol": {"energy_in_a_vacuum": 131.9, "the_continuum": -8.9, "zero_point_energy": 0.7, "thermal_enthalpy": -4.7, "minus_T_times_entropy": 65.5}, "the_same_rise_by_the_structures'_B3LYP-D4_kJ_per_mol": 136.4}, "rates": [{"celsius": 25, "barrier_by_ωB97M-V_kJ_per_mol": 184.5, "log10_of_the_rate_per_second_with_1_mol_per_L_of_etchant_with_its_parts_together": {"ωB97M-V": -19.5, "PBE0-D3(BJ)": -13.4, "r²SCAN-D4": -6.3, "LC-ωPBE-D3(BJ)": -24.3, "ωB97M-V in C-PCM": -20.1}}, {"celsius": 80, "barrier_by_ωB97M-V_kJ_per_mol": 196.0, "log10_of_the_rate_per_second_with_1_mol_per_L_of_etchant_with_its_parts_together": {"ωB97M-V": -16.1, "PBE0-D3(BJ)": -10.9, "r²SCAN-D4": -4.9, "LC-ωPBE-D3(BJ)": -20.1, "ωB97M-V in C-PCM": -16.6}}], "net_reaction": {"about": "That bond's reaction with the neutral reagent, between separate molecules in the continuum with no explicit water, each at 1 mol/L but for water, which is pure. The path's own products may differ from these, as by taking up water. Against eight measured equilibria, ωB97M-V's net reactions are 28 kJ/mol (109%) too favourable for the four in which HF replaces a borate's OH, and 6 (47%) off on average for the rest.", "smiles": "OO + [GeH3][GeH3] >> O + [OH][GeH2][GeH3]", "free_energy_at_25_C_kJ_per_mol": {"ωB97M-V": -353.4, "PBE0-D3(BJ)": -348.7, "r²SCAN-D4": -349.3, "LC-ωPBE-D3(BJ)": -354.0, "CCSD(T)": -363.0, "ωB97M-V in C-PCM": -345.1}, "energy_without_thermal_terms_by_ωB97M-V_kJ_per_mol": -370.2}, "starts_in_the_search": 11040, "doubts": ["Some of these results are doubtful; see the notes after them."], "series": ["Ge–H, with H or GeH₃ on the centre, in which what changes is the number of GeH₃ groups on the centre", "Ge(GeH₃)–H, with H or OH on the centre, in which what changes is the number of OH groups on the centre", "Ge(GeH₃)–H, with H or F on the centre, in which what changes is the number of F groups on the centre", "GeH₂(GeH₃)–H with each etchant"], "structures_ang": {"the separate cluster": ["Ge -0.333 -0.964 0.664", "Ge 0.333 0.964 -0.664", "H 0.904 -1.778 1.098", "H -1.261 -1.890 -0.148", "H -1.086 -0.516 1.933", "H -0.903 1.782 -1.091", "H 1.267 1.886 0.146", "H 1.079 0.516 -1.937"], "the reactants' complex": ["Ge -0.324 -2.715 -1.440", "Ge -1.850 -0.943 -0.768", "H -3.126 -0.983 -1.634", "O 0.088 3.067 0.419", "O 0.103 3.221 1.856", "F 2.073 1.542 -0.001", "O 1.623 0.512 -2.363", "O 1.359 -0.426 1.510", "O -0.791 0.792 2.626", "H 0.956 -2.702 -0.578", "H -0.995 -4.095 -1.273", "H 0.088 -2.552 -2.916", "H -2.268 -1.115 0.707", "H -1.196 0.442 -0.933", "H 0.899 2.487 0.244", "H -0.293 2.361 2.171", "H 0.685 0.270 -2.343", "H 1.794 0.908 -1.467", "H 1.141 -1.164 0.921", "H 1.668 0.309 0.905", "H -0.051 0.264 2.221", "H -1.582 0.521 2.135"], "saddle 1": ["Ge -1.593 1.794 2.033", "Ge -1.454 -0.623 2.281", "H -0.088 -1.100 1.447", "O 2.039 -1.595 -0.754", "O 0.751 -1.304 0.468", "F -0.902 -0.518 -1.268", "O 0.366 -2.136 -2.937", "O 2.627 1.081 -1.146", "O -0.030 1.885 -1.619", "H -2.535 2.370 3.109", "H -0.191 2.403 2.205", "H -2.139 2.143 0.638", "H -1.181 -1.110 3.720", "H -2.623 -1.416 1.666", "H 2.601 -2.124 -0.164", "H 0.089 -0.991 -0.255", "H -0.238 -1.528 -2.445", "H 1.120 -2.174 -2.313", "H 1.721 1.432 -1.298", "H 2.482 0.119 -0.983", "H -0.404 2.420 -0.902", "H -0.418 0.973 -1.483"], "the products' complex": ["Ge 0.419 1.431 2.116", "Ge -1.320 -0.260 1.875", "H -0.789 -1.034 -0.317", "O -1.595 -0.641 0.111", "O -1.310 1.504 -1.646", "F 0.532 -1.558 -1.154", "O -0.932 -0.939 -3.318", "O 1.457 0.882 -1.532", "O 1.928 -2.193 0.978", "H 0.063 2.684 1.293", "H 0.553 1.833 3.599", "H 1.783 0.897 1.633", "H -2.702 0.243 2.332", "H -0.973 -1.586 2.588", "H -1.548 0.824 -0.974", "H -0.328 1.476 -1.631", "H -0.371 -1.263 -2.573", "H -1.217 -0.063 -2.995", "H 1.873 1.169 -0.706", "H 1.172 -0.055 -1.362", "H 1.402 -1.961 0.169", "H 1.904 -1.389 1.517"]}, "notes_on_the_results": {"doubts": ["The structures' own method gives a barrier 48 kJ/mol lower, so ωB97M-V's own saddle may lie elsewhere."]}, "run_times": ["search by a learned potential (OrbMol-v2) plus a model of solvation, 3 runs (14 to 22 atoms): 145 to 1,022 s each on 16 vCPUs (AMD EPYC, Intel Xeon).", "convergence of saddles, with the descents to their ends, by B3LYP-D4 in C-PCM water, in PySCF, 2 runs (22 atoms): 604 to 885 s each on 8 vCPUs (AMD EPYC, Intel Xeon).", "relaxation of the lowest candidates by B3LYP-D4 in C-PCM water, in PySCF, 2 runs (22 atoms): 305 to 373 s each on 8 vCPUs (AMD EPYC).", "search by a learned potential (OrbMol-v2) plus a model of solvation (22 atoms): 211 s on 32 vCPUs (AMD EPYC).", "vibrations by B3LYP-D4 in C-PCM water, in PySCF, 3 runs (22 atoms): 461 to 1,089 s each on 16 vCPUs (AMD EPYC).", "def2-TZVPD single points in PySCF, in four functionals in SMD water, and in ωB97M-V also in C-PCM and a vacuum, 9 runs (3 to 22 atoms): 18 to 614 s each on 4 vCPUs (AMD EPYC, Intel Xeon).", "search by a learned potential (OrbMol-v2) plus a model of solvation, 4 runs (3 to 9 atoms): 10 to 60 s each on 4 vCPUs (AMD EPYC).", "relaxation of the lowest candidates by B3LYP-D4 in C-PCM water, in PySCF, 5 runs (3 to 14 atoms): 17 to 152 s each on 4 vCPUs (AMD EPYC).", "vibrations by B3LYP-D4 in C-PCM water, in PySCF, 5 runs (3 to 14 atoms): 7 to 247 s each on 4 vCPUs (AMD EPYC)."]}